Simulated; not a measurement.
{"formula": "ScZrTaO6", "space_group": "P4_2nm", "property": "dielectric response", "method": {"name": "r²SCAN perturbation theory, at 0 K", "program": "dft", "known_error": "In our tests against measurements, in r²SCAN, electronic permittivities under 5, in transition metals' compounds, were typically 10% off (4 crystals), and static ones from 20 to 40 were 16% off (20, mostly measured at room temperature)."}, "notes": ["The indices and the reflectance, at normal incidence, hold well below the gap and above the vibrations, and the polarisability is by Clausius and Mossotti's relation. A single permittivity is a mean over directions, and the single index and the reflectance follow from the mean electronic permittivity. The principal indices are listed lowest first, and the birefringence is their spread.", "Tensors have x along a and y in the plane of a and b, and a Born tensor is that of the atom at its site's listed position, with a row for each direction of the field. An element's sites are numbered in the structure's order.", "The listed frequencies are harmonic, at Γ and transverse, with each degenerate set given once. Stability away from Γ wasn't calculated.", "The static permittivity is for a cell that keeps its shape, so it leaves out any part from a piezoelectric strain.", "The values leave out spin–orbit coupling.", "The remaining notes are on the crystal's structure and ground state.", "In a wide-gap oxide of Ti, V, Nb, Ta, Mo or W, the gap in r²SCAN is typically 0 to 15% below the measured edge of absorption, by our tests."], "caution": "Some of these results are doubtful; see the notes after them.", "values": {"static_permittivity": 35.0, "electronic_permittivity": 4.77, "ionic_permittivity": 30.2, "refractive_index": 2.18, "principal_refractive_indices": [2.144, 2.144, 2.264], "birefringence": 0.12, "reflectance_below_the_gap": 0.138, "electronic_polarisability_Å3_per_formula_unit": 14.6, "static_permittivity_tensor": [[34.6, 0, 0], [0, 34.6, 0], [0, 0, 35.9]], "electronic_permittivity_tensor": [[4.6, 0, 0], [0, 4.6, 0], [0, 0, 5.13]], "born_charges_e": [{"site": "Sc", "mean": 4.33, "tensor": [[4.13, -0.52, 0], [-0.52, 4.13, 0], [0, 0, 4.72]]}, {"site": "Zr", "mean": 5.87, "tensor": [[5.59, -0.66, 0], [-0.66, 5.59, 0], [0, 0, 6.44]]}, {"site": "Ta", "mean": 7.05, "tensor": [[6.71, -0.81, 0], [-0.81, 6.71, 0], [0, 0, 7.73]]}, {"site": "O1", "mean": -2.82, "tensor": [[-2.43, -1.12, 0.28], [-1.12, -2.43, 0.28], [0.26, 0.26, -3.61]]}, {"site": "O2", "mean": -2.9, "tensor": [[-2.77, -1.42, -0.52], [-1.42, -2.77, -0.52], [-0.43, -0.43, -3.15]]}, {"site": "O3", "mean": -2.9, "tensor": [[-3.01, -1.69, 0.29], [-1.69, -3.01, 0.29], [0.25, 0.25, -2.69]]}], "infrared_active_frequencies_cm-1": [65, 122, 198, 214, 251, 264, 269, 277, 290, 308, 341, 398, 410, 434, 467, 494, 494, 518, 546, 612, 688, 801], "permittivity_that_each_adds": [0.93, 0.01, 7.24, 6.65, 0.06, 1.58, 9.99, 0.02, 0.08, 0.59, 0.17, 0.01, 0.45, 0.03, 1.49, 0.02, 0.86, 0.03, 0.0, 0.0, 0.02, 0.0], "other_optical_frequencies_cm-1": [121, 127, 192, 209, 242, 313, 338, 375, 407, 408, 559, 594, 676, 714, 830], "highest_polar_longitudinal_frequency_cm-1": 804}, "structure": {"cell": {"a": 4.799, "c": 9.518}, "sites": [["Sc", "2a", 0, 0, 0], ["Zr", "2a", 0, 0, 0.333], ["Ta", "2a", 0, 0, 0.6671], ["O", "4c", 0.1907, 0.1907, 0.5089], ["O", "4c", 0.1918, 0.1918, 0.8252], ["O", "4c", 0.205, 0.205, 0.1688]], "relaxed_in": "r²SCAN", "starting_structure": "a calculated one from the Alexandria database"}, "ground_state": {"method": "r²SCAN", "program": "dft", "energy_above_hull_meV_per_atom": 37, "magnetic_order": "none"}, "notes_on_the_results": {"notes": ["The k-mesh may be coarse for the vibrations. It wasn't refined further, since a small error in their forces would change the static permittivity by under 4%.", "Of the 30.2 that the ions add to the mean permittivity, 9.99 comes from the vibration at 269 cm⁻¹ (kinetic energy 74% O and 17% Zr), 7.24 from that at 198 cm⁻¹ (49% O and 42% Zr) and 6.65 from that at 214 cm⁻¹ (47% Ta and 45% O). The lowest vibration that adds 0.1 or more is at 65 cm⁻¹ (63% Ta and 34% Zr), and adds 0.93. The polar vibrations' mean frequency, weighted by what each adds and taken over inverse squares, is 203 cm⁻¹.", "The lowest optical vibration's kinetic energy is 63% Ta and 34% Zr, and the highest one's 99% O."]}, "run_times": {"this_property": ["r²SCAN DFPT Γ-point phonons, permittivity and Born charges with their ground state (18 atoms, 75 k-points, further k-points of its own for the field's response): 45 s on 16 vCPUs (Intel Xeon)."]}}